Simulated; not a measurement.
{"formula": "C18H16O4S2", "space_group": "P-1", "property": "effective masses", "method": {"name": "r²SCAN+rVV10 without spin–orbit coupling or phonons, as the bare bands' conductivity masses, averaged over each edge's carriers at 300 K", "program": "The DFT code and BoltzTraP2 26.3.1"}, "notes": ["A carrier's mass is the harmonic mean over directions.", "The distance to the next band is the least at one k-point, among the states within 0.1 eV of the edge.", "A density-of-states mass gives the effective density of states at 300 K, and can lie under the conductivity mass where a band isn't parabolic.", "Values are capped at 50 mₑ. A heavier mass is only rough, and the interpolation's noise can make it far too light.", "Coordinates of k are in the reciprocal axes of the conventional cell."], "caution": "The crystal's structure or ground state is in some doubt; see the notes after the results.", "values": {"electron_mass_mₑ": 13, "electron_masses_by_direction_mₑ": {"at 6° from a": 8.3, "at 13° from [011]": 10, "at 5° from [01−1]": "over 50"}, "electron_density_of_states_mass_mₑ": 10, "effective_density_of_conduction_states_at_300_K_per_cm3": 8.3e+20, "conduction_bottom_at": "Γ", "distance_to_the_next_conduction_band_eV": 1.56, "hole_mass_mₑ": 5.1, "hole_masses_by_direction_mₑ": {"at 15° from the normal to the bc plane": 2.1, "at 6° from [1−1−1]": 9.5, "at 3° from [01−1]": "over 50"}, "hole_density_of_states_mass_mₑ": 7.7, "effective_density_of_valence_states_at_300_K_per_cm3": 5.4e+20, "valence_top_at": "near k = (−0.41, 0.16, 0.1)", "distance_to_the_next_valence_band_eV": 0.23}, "structure": {"cell": {"a": 4.774, "b": 9.218, "c": 9.199, "alpha": 105.48, "beta": 100.04, "gamma": 101.23}, "sites": [["C", "2i", 0.0355, 0.3025, 0.4091], ["C", "2i", 0.0499, 0.8287, 0.5503], ["C", "2i", 0.0968, 0.9194, 0.1042], ["C", "2i", 0.1162, 0.6702, 0.1456], ["C", "2i", 0.1897, 0.1437, 0.014], ["C", "2i", 0.2775, 0.0622, 0.1246], ["C", "2i", 0.3231, 0.9251, 0.6445], ["C", "2i", 0.3545, 0.6319, 0.248], ["C", "2i", 0.4474, 0.8687, 0.759], ["H", "2i", 0.075, 0.1451, 0.5448], ["H", "2i", 0.1025, 0.3844, 0.8473], ["H", "2i", 0.1311, 0.637, 0.025], ["H", "2i", 0.233, 0.396, 0.4613], ["H", "2i", 0.3362, 0.6645, 0.3685], ["H", "2i", 0.3362, 0.507, 0.2068], ["H", "2i", 0.4305, 0.032, 0.6287], ["H", "2i", 0.4302, 0.3075, 0.7583], ["O", "2i", 0.1634, 0.8393, 0.2004], ["O", "2i", 0.3567, 0.2624, 0.012], ["S", "2i", 0.2159, 0.691, 0.7445]], "relaxed_in": "r²SCAN+rVV10", "starting_structure": "a measured one from the Crystallography Open Database"}, "ground_state": {"method": "r²SCAN+rVV10", "program": "dft", "energy_above_hull_meV_per_atom": 241, "magnetic_order": "none"}, "notes_on_the_results": {"notes": ["Electrons, whose edge lies at Γ: 8.29 mₑ at 6° from a, 10.3 at 13° from [011] and 75 at 5° from [01−1], with a harmonic mean of 13.0. Their density-of-states mass, with all bands and valleys, is 10.3 mₑ. At the edge's own wavevector, the next band lies 2.07 eV higher. Among the states within 0.1 eV of the edge, that vertical distance falls to about 1.56 eV.", "Holes, whose edge lies at a point near k = (−0.41, 0.16, 0.1): 2.14 mₑ at 15° from the normal to the bc plane, 9.47 at 6° from [1−1−1] and 53 at 3° from [01−1], with a harmonic mean of 5.06. Their density-of-states mass, with all bands and valleys, is 7.70 mₑ. At the edge's own wavevector, the next band lies 0.51 eV lower. Among the states within 0.1 eV of the edge, that vertical distance falls to about 0.23 eV.", "The remaining notes are on the crystal's structure and ground state.", "Its volume ends 9% smaller than in the measured structure from which it began. The calculation leaves out thermal and zero-point expansion.", "In our tests on crystals of molecules, so narrow a gap in r²SCAN+rVV10 was typically 25 to 40% narrower than HSE06's, which may itself be too narrow."], "on_the_method": {"known_error": "We have no test on crystals of molecules or on bands as narrow as its electrons' and holes', whose masses depend strongly on the functional, and whose real carriers often hop as small polarons."}}, "run_times": {"this_property": ["r²SCAN+rVV10 single point with band energies, 6 runs (40 atoms, 36 k-points): from 10 s (bands at 2 k-points) to 25 s (bands at 320 k-points) on 16 vCPUs, summing to 1.9 min.", "BoltzTraP2, band interpolation and Boltzmann transport (40 atoms, 3 bands, 593 irreducible k-points): 5 s on 4 vCPUs (AMD EPYC).", "Together these used 31 vCPU-minutes."]}}